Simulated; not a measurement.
{"formula": "Ba3In2P4", "space_group": "Pnnm", "property": "electric field gradients and quadrupole couplings", "method": {"name": "r²SCAN+rVV10", "program": "dft", "known_error": "In our tests on 74 crystals, 83 quadrupole couplings of various elements lay typically 10% from the measured ones, and within 25% four times in five, though small ones can be far off."}, "notes": ["The gradients are for atoms at rest. Vzz is the tensor's principal value of largest size. A coupling is the size of eQVzz/h, for the isotope's tabulated quadrupole moment Q (Stone, IAEA, INDC(NDS)-0833, 2021). A site's number counts its element's sites in the structure's order.", "Spin–orbit coupling is left out, which can move the gradients at and beside In. In our tests it moved some heavy elements' by next to nothing, and Bi's in Bi₂Se₃ by over half."], "caution": "Some of these results are doubtful; see the notes after them.", "structure": {"cell": {"a": 7.395, "b": 16.759, "c": 4.386}, "sites": [["Ba", "2a", 0, 0, 0], ["Ba", "4g", 0.3101, 0.2028, 0], ["In", "4g", 0.1268, 0.4179, 0], ["P", "4g", 0.2221, 0.5664, 0], ["P", "4g", 0.2604, 0.8399, 0]], "relaxed_in": "r²SCAN+rVV10", "starting_structure": "a guess, made by putting other elements into another crystal's structure, and relaxing or resizing it with learned potentials"}, "values": {"sites": {"Ba1": {"Vzz_1e21_V_per_m2": -7.3, "asymmetry": 0.27, "isotope": "137Ba", "quadrupole_coupling_size_MHz": 41.7, "highest_NQR_line_MHz": 21.1}, "Ba2": {"Vzz_1e21_V_per_m2": 8.98, "asymmetry": 0.49, "isotope": "137Ba", "quadrupole_coupling_size_MHz": 51.2, "highest_NQR_line_MHz": 26.6}, "In": {"Vzz_1e21_V_per_m2": -4.11, "asymmetry": 0.41, "Vzz_axis": "at 33° to its shortest bond (to P)", "isotope": "115In", "quadrupole_coupling_size_MHz": 76.7, "highest_NQR_line_MHz": 12.6}, "P1": {"Vzz_1e21_V_per_m2": -8.19, "asymmetry": 0.1}, "P2": {"Vzz_1e21_V_per_m2": -5.95, "asymmetry": 0.95}}}, "ground_state": {"method": "r²SCAN+rVV10", "program": "dft", "energy_above_hull_meV_per_atom": 11, "magnetic_order": "none"}, "notes_on_the_results": {"notes": ["By Löwdin's projections, In's p orbital along the axis of Vzz holds 0.62 electrons, and the two across it 0.56 each on average. These counts move charge from anions to cations, so they compare only between sites with like neighbours, and to about 0.03 electron. In our tests an imbalance of under 0.2 electron followed the gradient poorly.", "Where the asymmetry is near 1, Vzz's sign and axis say little.", "The remaining notes are on the crystal's structure and ground state.", "The crystal lies 11 meV per atom above another structure of this formula, one from the Materials Project in space group C2/c.", "At its size, the gap in r²SCAN+rVV10 is typically 20 to 40% too narrow, by our tests, and can be under half the real one."]}, "run_times": {"this_property": ["r²SCAN+rVV10 single point with electric field gradients (18 atoms, 80 k-points): 12 s on 16 vCPUs (AMD EPYC).", "r²SCAN+rVV10 single point (18 atoms, 80 k-points): 19 s on 16 vCPUs (AMD EPYC).", "Together these used 8.3 vCPU-minutes."]}}